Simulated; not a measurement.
{"formula": "VNiIr", "space_group": "Cm", "property": "Bader charges", "method": {"name": "r²SCAN, with Bader's analysis of the density", "program": "our DFT code", "known_error": "In our tests on over 100 crystals, our DFT code's and VASP's mean charges of an element differed by 0.01 e in the median, and by about 0.3 e at most, in perchlorates, where our DFT code's match a calculation with all the electrons."}, "notes": ["Sites are numbered by element in the order of the structure's list, and are given only where an element's atoms differ by 0.05 e or more.", "A Bader charge is not an oxidation state: in a salt it's usually smaller, and in an alloy it also counts how the atoms share the space.", "Our own script averages the atoms' charges, and gives any maximum of the density on a bond between two like atoms of a non-metal or metalloid to those atoms.", "Electrons between the atoms, as in an electride, count as an atom's unless the density has a maximum there.", "The values leave out spin–orbit coupling."], "caution": "The crystal's structure or ground state is in some doubt; see the notes after the results.", "structure": {"cell": {"a": 8.098, "b": 3.715, "c": 5.22, "beta": 106}, "sites": [["V", "2a", 0, 0, 0], ["V", "2a", 0.3156, 0, 0.6177], ["Ni", "2a", 0.3267, 0, 0.1401], ["Ni", "2a", 0.6589, 0, 0.3046], ["Ir", "2a", 0.6633, 0, 0.8186], ["Ir", "2a", 0.9884, 0, 0.4739]], "relaxed_in": "r²SCAN", "starting_structure": "a calculated one from the Alexandria database"}, "values": {"mean_charges_e": {"V": 1.23, "Ni": -0.18, "Ir": -1.05}, "charges_of_unlike_sites_e": {"Ni1": -0.25, "Ni2": -0.1, "Ir1": -1.11, "Ir2": -1.0}, "mean_basin_volumes_Å3": {"V": 9.0, "Ni": 11.1, "Ir": 17.7}}, "ground_state": {"method": "r²SCAN", "program": "our DFT code", "energy_above_hull_meV_per_atom": 36, "magnetic_order": "antiferromagnetic", "kind_of_order_is_decided_in_this_method": false}, "notes_on_the_results": {"notes": ["The remaining notes are on the crystal's structure and ground state.", "The magnetic order is undecided, since the lowest states are too close to rank with confidence. Only some starts reach its moments, and DFT often gives such a metal moments that the real one lacks, so this one's may not be real."]}, "run_times": {"this_property": ["Our DFT code, r²SCAN single point with Bader charges (12 atoms, 640 k-points, spin-polarised): 6.4 min on 16 vCPUs (AMD EPYC)."]}}